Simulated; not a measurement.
{"formula": "KZn4As2P", "space_group": "P4/mmm", "property": "relaxed structure and formation energy", "method": {"name": "r²SCAN", "program": "dft", "known_error": "On compounds other than oxides and halides in our tests, it missed measured formation enthalpies by 0.06 eV per atom and volumes by 1.6% on average. Its competing phases and elements may have used any of our builds. Put on one zero, their energies agreed within 0.13 meV per atom in nine of ten, but about one magnetic run in fifty ended in another state."}, "notes": ["A learned potential took the relaxation's first steps, and DFT finished it. No distortion of lower symmetry was looked for, except any that an order of spins or orbitals brings, so the crystal may be unstable against one.", "The hull is built from a list of measured and predicted phases of these elements, in the same method. Most of those were relaxed by a learned potential and then loosely by DFT, which in a few left the potential's cell as it was.", "Our list of phases has no other structure of this formula, so none was compared."], "caution": "Some of these results are doubtful; see the notes after them.", "structure": {"cell": {"a": 4.086, "c": 10.085}, "sites": [["K", "1a", 0, 0, 0], ["Zn", "4i", 0, 0.5, 0.3449], ["As", "2h", 0.5, 0.5, 0.2059], ["P", "1b", 0, 0, 0.5]], "relaxed_in": "r²SCAN", "before_relaxation": {"source": "a calculated one, made by putting other elements into a structure from the Materials Project or the Crystallography Open Database and relaxing it with the learned potential PET-OMat", "space_group": "P4/mmm", "cell": {"a": 4.162, "c": 10.054}, "sites": [["K", "1a", 0, 0, 0], ["Zn", "4i", 0, 0.5, 0.3477], ["As", "2h", 0.5, 0.5, 0.2064], ["P", "1b", 0, 0, 0.5]]}}, "values": {"formation_energy_eV_per_atom": -0.395, "energy_above_hull_meV_per_atom": 10, "cohesive_energy_eV_per_atom": 2.38, "band_gap_eV": 0.23, "gap_is_direct": true, "least_direct_gap_eV": 0.23, "density_g_per_cm3": 4.75, "volume_Å3_per_atom": 21.04, "magnetic_order": "none", "dimensions_of_bonding": 3, "is_polar": false, "nearest_neighbours_Å": {"Zn–As": 2.48, "Zn–P": 2.57, "K–As": 3.56}, "neighbours": {"K": "8 As at 3.56 Å [KAs₈ cube]", "Zn": "2 As at 2.48 Å, 2 P at 2.57 Å and 5 Zn (4 at 2.89 and 1 at 3.13 Å) [ZnAs₂P₂ tetrahedron]", "As": "4 Zn at 2.48 Å and 4 K at 3.56 Å", "P": "8 Zn at 2.57 Å"}, "lowest_mixture_of_other_formulas": [{"formula": "KZn4As3", "space_group": "Cmcm", "share_of_atoms": 0.5, "formation_energy_eV_per_atom": -0.392, "structure_is_from": "our own calculations"}, {"formula": "KZn4AsP2", "space_group": "Cmcm", "share_of_atoms": 0.5, "formation_energy_eV_per_atom": -0.417, "structure_is_from": "our own calculations"}], "energy_above_that_mixture_meV_per_atom": 10}, "notes_on_the_results": {"notes": ["With a gap as narrow as this crystal's, r²SCAN can put the wrong valley lowest, as it does in Ge.", "Through its 2 As and 2 P, Zn shares edges with 5 Zn, and corners with 10 Zn (Zn–As/P–Zn 105 to 180°). That count leaves out K.", "The formation energy is relative to bcc K, hcp Zn, black As (not its usual form) and black P (measured enthalpies usually start from red P or else from white P, which lies higher).", "No moments survive from a start with parallel spins.", "The band gap is direct, at Γ. The valence bands are as high at Z, to within 0.01 eV.", "In r²SCAN, a gap as narrow as this crystal's is often half the real one, or less."]}, "run_times": {"relaxation_and_ground_state": ["The learned potential PET-MAD, first guess at the structure, which DFT may not use (8 atoms): 9 s on 4 vCPUs (AMD EPYC).", "r²SCAN single point, 4 runs (8 atoms): from 6 s (72 k-points, light settings) to 9 s (64 k-points, spin-polarised) on 4 vCPUs (AMD EPYC), summing to 30 s.", "r²SCAN relaxation (8 atoms, 100 k-points, 5 steps): 10 s on 4 vCPUs (AMD EPYC).", "r²SCAN single point with band energies, 3 runs (8 atoms, 128 k-points): from 6 s (bands at 6 k-points) to 12 s (bands at 91 k-points) on 4 vCPUs (AMD EPYC), summing to 24 s.", "Together these used 4.9 vCPU-minutes."]}}